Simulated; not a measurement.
{"formula": "Y5HfN6", "space_group": "C2/m", "property": "Bader charges", "method": {"name": "r²SCAN, with Bader's analysis of the density", "program": "our DFT code", "known_error": "In our tests on over 100 crystals, our DFT code's and VASP's mean charges of an element differed by 0.01 e in the median, and by about 0.3 e at most, in perchlorates, where our DFT code's match a calculation with all the electrons."}, "notes": ["A Bader charge is not an oxidation state: in a salt it's usually smaller, and in an alloy it also counts how the atoms share the space.", "Our own script averages the atoms' charges, and gives any maximum of the density on a bond between two like atoms of a non-metal or metalloid to those atoms.", "Electrons between the atoms, as in an electride, count as an atom's unless the density has a maximum there.", "The values leave out spin–orbit coupling."], "structure": {"cell": {"a": 5.904, "b": 10.227, "c": 5.9, "beta": 109.48}, "sites": [["Y", "2a", 0, 0, 0], ["Y", "4g", 0, 0.334, 0], ["Y", "4h", 0, 0.1666, 0.5], ["Hf", "2d", 0, 0.5, 0.5], ["N", "4i", 0.2632, 0, 0.7404], ["N", "8j", 0.2385, 0.3416, 0.7401]], "relaxed_in": "r²SCAN", "starting_structure": "a calculated one from the Alexandria database"}, "values": {"mean_charges_e": {"Y": 1.91, "Hf": 2.29, "N": -1.97}, "mean_basin_volumes_Å3": {"Y": 12.9, "Hf": 11.5, "N": 15.3}}, "ground_state": {"method": "r²SCAN", "program": "our DFT code", "energy_above_hull_meV_per_atom": 0, "magnetic_order": "none"}, "notes_on_the_results": {"notes": ["The remaining notes are on the crystal's structure and ground state.", "The ground state's Fermi level lies about 1.3 eV above a gap of about 0.4 eV, with 1 electron between them for every 12 atoms."]}, "run_times": {"this_property": ["Our DFT code, r²SCAN single point with Bader charges (12 atoms, 576 k-points): 13 s on 16 vCPUs (AMD EPYC)."]}}